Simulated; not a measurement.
{"formula": "Ta2VRu", "space_group": "Fm-3m", "property": "magnetic ordering temperature, exchange couplings and magnons", "method": {"name": "r²SCAN linear response, with a classical Monte Carlo", "program": "The DFT code and UppASD 6.0.2"}, "notes": ["The spins are turned slightly, with all the electrons free to relax, and the energy is mapped on E = −Σ J e·e over pairs of unit vectors, so a positive J favours parallel spins.", "The Curie–Weiss temperature is much rougher than an ordering temperature, and can have the wrong sign where couplings compete.", "A coupling's neighbours are the number of such pairs that an atom of its first site has, on average.", "The values leave out spin–orbit coupling.", "The remaining notes are on the crystal's structure and ground state.", "r²SCAN can give a metal moments that are too large, or that the real one lacks, and can choose the wrong order."], "caution": "Some of these results are doubtful; see the notes after them.", "structure": {"cell": {"a": 6.297}, "sites": [["Ta", "8c", 0.25, 0.25, 0.25], ["V", "4a", 0, 0, 0], ["Ru", "4b", 0.5, 0.5, 0.5]], "relaxed_in": "r²SCAN", "starting_structure": "a calculated one from the Materials Project"}, "values": {"curie_temperature_K": 381, "mean_field_temperature_K": 452, "curie_weiss_temperature_K": 452, "model_keeps_the_order": true, "magnon_bandwidth_meV": 371, "spin_wave_stiffness_meV_Å2": 1170, "exchange_stiffness_pJ_per_m": 6.3, "mean_spins_with_what_they_induce_μB": {"V": 0.84}, "chief_couplings": [{"pair": "V–V", "distance_Å": 4.45, "neighbours": 12, "J_meV": 7.28}, {"pair": "V–V", "distance_Å": 6.3, "neighbours": 6, "J_meV": 5.43}, {"pair": "V–V", "distance_Å": 7.71, "neighbours": 24, "J_meV": -0.15}, {"pair": "V–V", "distance_Å": 8.91, "neighbours": 12, "J_meV": -0.46}, {"pair": "V–V", "distance_Å": 10.91, "neighbours": 8, "J_meV": 0.61}, {"pair": "V–V", "distance_Å": 11.78, "neighbours": 48, "J_meV": 0.13}]}, "ground_state": {"method": "r²SCAN", "program": "dft", "energy_above_hull_meV_per_atom": 33, "magnetic_order": "ferromagnetic"}, "notes_on_the_results": {"notes": ["In this calculation it is a metal.", "All of one atom's couplings add up to: V +117 meV. The model fades them out between 12 and 24 Å, and each sum is of the faded ones, though the chief couplings are given whole.", "In the model this order is stable against every small turn, so no spiral, canting or other order lies lower.", "Moments this small change their size as they turn, which the model leaves out, so the temperatures may be wrong by a factor of two or more.", "The magnons are from linear spin-wave theory without anisotropy. The higher magnons would be broadened by the electrons' spin flips. The model holds these small moments at a fixed size, so its magnons may be far off.", "The response is on a k-mesh of 1,331 points, with a smearing of 0.1 eV.", "A metal's distant couplings converge slowly. In our test on 142 metals of up to 16 atoms, by the force theorem, a k-mesh 1.5 times as fine, with the couplings faded out by 36 Å, changed the mean-field temperature by a median 1%. It changed those stiffnesses and magnon speeds that we would give as values by a median 3%, and one in ten by over 14%, and it reversed the order's stability against small turns in 9 of the metals.", "The remaining notes are on the crystal's structure and ground state.", "The crystal lies 33 meV per atom above another structure of this formula, one from OQMD in space group P4/mmm."]}, "run_times": {"this_property": ["r²SCAN single point (4 atoms, 6×6×6 k-mesh, spin-polarised, light settings): 5 s on 4 vCPUs (AMD EPYC).", "r²SCAN single point with exchange couplings (4 atoms, 11×11×11 k-mesh, spin-polarised): 2.6 min on 4 vCPUs (Intel Xeon).", "UppASD, classical Heisenberg Monte Carlo temperature scan with the model's ground state and spin waves (1 spin and 479 couplings per cell, supercells of some thousands of spins): 7.9 min on 2 vCPUs (AMD EPYC).", "Together these used 27 vCPU-minutes."]}}